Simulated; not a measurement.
{"formula": "ScAu2Si", "space_group": "Cmcm", "property": "relaxed structure and formation energy", "method": {"name": "r²SCAN", "program": "our DFT code", "known_error": "On alloys and other crystals with few anions or none in our tests, it missed measured formation enthalpies by 0.05 eV per atom and volumes by 1.5% on average. Its competing phases and elements may have used any of our builds. Put on one zero, their energies agreed within 0.13 meV per atom in nine of ten, but about one magnetic run in fifty ended in another state."}, "notes": ["A learned potential took the relaxation's first steps, and DFT finished it. No distortion of lower symmetry was looked for, except any that an order of spins or orbitals brings, so the crystal may be unstable against one.", "The values with spin–orbit coupling rest on a further run, with no atom moved. All the others leave it out. In our tests on six compounds, our DFT code and VASP differed by 0.01 eV per atom on average in the coupling's effect on the formation energy.", "The hull is built from a list of measured and predicted phases of these elements, in the same method. Most of those were relaxed by a learned potential and then loosely by DFT, which in a few left the potential's cell as it was.", "In our tests the cohesive energies of 22 transition metals missed by 0.4 eV per atom on average, and a compound carries its elements' errors in proportion.", "The states at the Fermi level are averaged over about 0.1 eV.", "The formation energy is relative to hcp Sc (ferromagnetic in r²SCAN, unlike the real metal; the moments lower that metal by about 40 meV per Sc atom), fcc Au and diamond Si.", "Our list of phases has no other structure of this formula, so none was compared."], "values": {"formation_energy_eV_per_atom": -0.6, "energy_above_hull_meV_per_atom": 56, "cohesive_energy_eV_per_atom": 4.48, "band_gap_eV": 0.0, "states_at_fermi_level_per_eV_per_atom": 0.35, "unenhanced_sommerfeld_coefficient_mJ_per_K2_per_mol_of_atoms": 0.83, "density_g_per_cm3": 11.07, "volume_Å3_per_atom": 17.52, "magnetic_order": "none", "formation_energy_with_spin_orbit_eV_per_atom": -0.629, "band_gap_with_spin_orbit_eV": 0.0, "states_at_fermi_level_with_spin_orbit_per_eV_per_atom": 0.35, "dimensions_of_bonding": 3, "is_polar": false, "nearest_neighbours_Å": {"Au–Si": 2.53, "Sc–Si": 2.85}, "neighbours": {"Sc": "3 Si (1 at 2.85 and 2 at 2.95 Å) and 10 Au (4 at 2.97, 4 at 3.16 and 2 at 3.33 Å)", "Au": "3 Si (1 at 2.53 and 2 at 2.60 Å), 4 Au (1 at 2.78, 1 at 2.83 and 2 at 3.13 Å) and 5 Sc (2 at 2.97, 2 at 3.16 and 1 at 3.33 Å)", "Si": "6 Au (2 at 2.53 and 4 at 2.60 Å) and 3 Sc (1 at 2.85 and 2 at 2.95 Å)"}, "shortest_distances_of_other_pairs_Å": {"Sc–Sc": 3.72}, "lowest_mixture_of_other_formulas": [{"formula": "ScAu2", "space_group": "I4/mmm", "share_of_atoms": 0.75, "formation_energy_eV_per_atom": -0.874, "structure_is_from": "the Materials Project"}, {"formula": "Si", "share_of_atoms": 0.25}], "energy_above_that_mixture_meV_per_atom": 56}, "structure": {"cell": {"a": 4.01, "b": 10.02, "c": 6.975}, "sites": [["Sc", "4c", 0, 0.0644, 0.25], ["Au", "8f", 0, 0.3654, 0.047], ["Si", "4c", 0, 0.7798, 0.25]], "relaxed_in": "r²SCAN", "before_relaxation": {"source": "a calculated one from the Alexandria database", "space_group": "Cmcm", "cell": {"a": 4.034, "b": 10.06, "c": 7.054}, "sites": [["Sc", "4c", 0, 0.064, 0.25], ["Au", "8f", 0, 0.3652, 0.0467], ["Si", "4c", 0, 0.78, 0.25]]}}, "notes_on_the_results": {"notes": ["No lower state came from starting with parallel or opposed spins."]}, "run_times": {"relaxation_and_ground_state": ["The learned potential PET-MAD, first guess at the structure, which DFT may not use (8 atoms): 12 s on 4 vCPUs (AMD EPYC).", "Our DFT code, r²SCAN single point, 8 runs (8 atoms): from 10 s (240 k-points, light settings) to 21 s (240 k-points, spin-polarised, light settings) on 4 vCPUs (AMD EPYC), summing to 1.9 min.", "Our DFT code, r²SCAN single point, 4 runs (16 atoms, spin-polarised, light settings): from 13 s (120 k-points) to 19 s (150 k-points) on 16 vCPUs (AMD EPYC), summing to 66 s.", "Our DFT code, r²SCAN relaxation, 2 runs (8 atoms): 12 s (288 k-points, 6 steps) and 14 s (600 k-points, 4 steps) on 16 vCPUs (AMD EPYC).", "Our DFT code, r²SCAN single point with band energies (8 atoms, 320 k-points, bands at 286 k-points): 12 s on 16 vCPUs (AMD EPYC).", "Our DFT code, r²SCAN single point with density of states (8 atoms, 144 k-points, 1,152-point k-mesh for the density of states): 20 s on 4 vCPUs (AMD EPYC).", "Our DFT code, r²SCAN+SOC single point with density of states (8 atoms, 144 k-points, 1,152-point k-mesh for the density of states): 24 s on 16 vCPUs (AMD EPYC).", "Together these used 44 vCPU-minutes."]}}